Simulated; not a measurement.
{"material": "amorphous Sn₀.₈Ga₀.₂O₁.₉ on Si", "family": "amorphous insulators on silicon, germanium and other cubic channels", "design": {"channel": "Si", "host": "Sn", "guest": "Ga", "share": 0.2, "nitrogen": 0}, "what": "one periodic stack of amorphous Sn₀.₈Ga₀.₂O₁.₉ and Si(001), with two interfaces", "formula": "Ga8Sn32O92Si88", "method": "A stack is periodic, with two abrupt interfaces on Si(001), and has no native oxide, interlayer, hydrogen or fixed charge. The insulator has just enough extra anions to take the electrons of the faces' cut bonds. The insulator was melted and quenched between the faces by the learned potential PET-MAD, with every mass set to 25 u, under restraints that keep the channel whole, its back bonds free of anions, the anions apart and the film unpolarised. Then r²SCAN relaxed it for up to about eight steps at one k-point, with the channel's inner planes held, and lined up the two sides by the potentials at their atoms. The insulator's edges are medians over 6 cells of the glass alone, which PET-MAD quenched and r²SCAN relaxed. They are from PBE0 with 1/ε∞ of exact exchange, in one snapshot of PET-MAD's zero-point and 300 K vibrations. The channel's edges are HSE06's at r²SCAN's lattice, with the valence edge raised as spin–orbit coupling raises r²SCAN's. The code is our DFT code, but for the channel's lattice and spin–orbit shift and the glass's ε∞, which are VASP's.", "check_against_measurements": {"summary": "This method failed its check, against internal photoemission from one group on 12 channels and photoemission from seven groups on silicon. Between channels, a change in the insulator's conduction edge over the channel's valence edge was 0.68 eV off (root mean square), where 0.5 was allowed and predicting no change gives 0.70. A change of insulator was 0.69 eV off for electrons, against 0.64, and 0.87 for holes, against 0.92. Without silica, both were about twice as far off as predicting no change. Against internal photoemission, the conduction edges of insulators other than silica lay 0.5 eV too low on silicon, on average, and 0.5 eV too high on germanium. Barriers for holes were 0.7 eV too high on average, and Al₂O₃'s and HfO₂'s on silicon 0.9 to 2.3 eV too high. Nine of the alloy channels weren't compared, SiGe among them. The channel's gap, which the barrier for electrons subtracts, is unchecked, as are the density, the permittivity and the bonds.", "properties": {}}, "caveats": ["The potential feels no long-range field, and it sets where the ions near the interface end up, and so the interface's dipole. Melting eight pairs again in r²SCAN moved their mean barriers by up to 0.7 eV, and the standard errors leave that out.", "A stack has a gap if r²SCAN gives it over 0.3 eV at its one k-point. The others are averaged in, and the mean is unsound if they are the majority.", "By our own rule, a cell is partly crystallised if its cations' strongest Bragg peak is over half a perfect crystal's. Glassy ones have 0.15 to 0.4 of it, and some lie between.", "The hybrid's gaps of these glasses can miss those of real films by about 2 eV either way. Silica's is 9.9 eV against a measured 8.9 (Afanas'ev and Stesmans, 2000)."], "this_stack": {"electron_barrier_ev": null, "hole_barrier_ev": null, "r2scan_gap_at_one_k_point_ev": 0.285}, "mean_of_all_stacks": {"electron_barrier_ev": null, "hole_barrier_ev": null, "percent_with_a_gap": 10.0}, "partly_crystallised": false, "strongest_bragg_peak_of_the_cations": 0.284, "mean_atom_of_the_channel_faces": {"bonds_to_insulator_anions": 2.125, "bonds_to_insulator_cations": 0.0, "bonds_along_the_face": 0.0, "share_with_under_four_bonds": 0.0}, "largest_force_left_ev_angstrom": 0.459, "quench_ps": 14.4, "structure_from_learned_potential": {"lattice_angstrom": [[10.88, 0.0, 0.0], [0.0, 10.88, 0.0], [0.0, 0.0, 30.794]], "sites_fractional": [["Si", 0.02, 0.0127, 0.4389], ["Si", 0.2295, 0.2205, 0.4421], ["Si", 0.9684, 0.4934, 0.4433], ["Si", 0.2611, 0.772, 0.4464], ["Si", 0.4764, 0.976, 0.4415], ["Si", 0.7839, 0.2651, 0.4384], ["Si", 0.5017, 0.5158, 0.4468], ["Si", 0.7175, 0.7193, 0.4402], ["Si", 0.1234, 0.3797, 0.4023], ["Si", 0.3715, 0.1193, 0.3965], ["Si", 0.1267, 0.8703, 0.396], ["Si", 0.368, 0.6262, 0.3999], ["Si", 0.6184, 0.3713, 0.4018], ["Si", 0.8822, 0.1232, 0.3932], ["Si", 0.6183, 0.8696, 0.3967], ["Si", 0.8636, 0.6208, 0.3944], ["Si", 0.0063, 0.2553, 0.3529], ["Si", 0.2482, 0.9968, 0.352], ["Si", 0.9964, 0.7471, 0.3537], ["Si", 0.2474, 0.4992, 0.3553], ["Si", 0.4989, 0.248, 0.3549], ["Si", 0.7472, 0.9971, 0.3538], ["Si", 0.4941, 0.7458, 0.3532], ["Si", 0.7407, 0.4924, 0.353], ["Si", 0.125, 0.125, 0.3091], ["Si", 0.375, 0.375, 0.3091], ["Si", 0.125, 0.625, 0.3091], ["Si", 0.375, 0.875, 0.3091], ["Si", 0.625, 0.125, 0.3091], ["Si", 0.875, 0.375, 0.3091], ["Si", 0.625, 0.625, 0.3091], ["Si", 0.875, 0.875, 0.3091], ["Si", 0.0, 0.0, 0.265], ["Si", 0.25, 0.25, 0.265], ["Si", 0.0, 0.5, 0.265], ["Si", 0.25, 0.75, 0.265], ["Si", 0.5, 0.0, 0.265], ["Si", 0.75, 0.25, 0.265], ["Si", 0.5, 0.5, 0.265], ["Si", 0.75, 0.75, 0.265], ["Si", 0.125, 0.375, 0.2208], ["Si", 0.375, 0.125, 0.2208], ["Si", 0.125, 0.875, 0.2208], ["Si", 0.375, 0.625, 0.2208], ["Si", 0.625, 0.375, 0.2208], ["Si", 0.875, 0.125, 0.2208], ["Si", 0.625, 0.875, 0.2208], ["Si", 0.875, 0.625, 0.2208], ["Si", 0.0, 0.25, 0.1767], ["Si", 0.25, 0.0, 0.1767], ["Si", 0.0, 0.75, 0.1767], ["Si", 0.25, 0.5, 0.1767], ["Si", 0.5, 0.25, 0.1767], ["Si", 0.75, 0.0, 0.1767], ["Si", 0.5, 0.75, 0.1767], ["Si", 0.75, 0.5, 0.1767], ["Si", 0.125, 0.125, 0.1325], ["Si", 0.375, 0.375, 0.1325], ["Si", 0.125, 0.625, 0.1325], ["Si", 0.375, 0.875, 0.1325], ["Si", 0.625, 0.125, 0.1325], ["Si", 0.875, 0.375, 0.1325], ["Si", 0.625, 0.625, 0.1325], ["Si", 0.875, 0.875, 0.1325], ["Si", 0.0043, 0.9948, 0.086], ["Si", 0.2546, 0.2473, 0.0872], ["Si", 0.9964, 0.5014, 0.0876], ["Si", 0.2499, 0.7534, 0.0852], ["Si", 0.5027, 0.9975, 0.0865], ["Si", 0.7506, 0.2522, 0.0867], ["Si", 0.4933, 0.5022, 0.0867], ["Si", 0.7492, 0.7579, 0.088], ["Si", 0.108, 0.3564, 0.0471], ["Si", 0.3847, 0.1261, 0.0412], ["Si", 0.1296, 0.8748, 0.0363], ["Si", 0.3712, 0.6267, 0.0391], ["Si", 0.6226, 0.3837, 0.0431], ["Si", 0.8772, 0.1209, 0.0437], ["Si", 0.6396, 0.888, 0.0395], ["Si", 0.8739, 0.6347, 0.0448], ["Si", 0.0208, 0.2185, 0.9979], ["Si", 0.2439, 0.0264, 0.993], ["Si", 0.0118, 0.7257, 0.9943], ["Si", 0.241, 0.5881, 0.9763], ["Si", 0.5298, 0.2386, 0.9968], ["Si", 0.7265, 0.0409, 0.9819], ["Si", 0.5325, 0.7296, 0.0016], ["Si", 0.7361, 0.5256, 0.0016], ["Sn", 0.0994, 0.6181, 0.5318], ["Sn", 0.0044, 0.5957, 0.8436], ["Ga", 0.9736, 0.1677, 0.9049], ["O", 0.9684, 0.7691, 0.9462], ["O", 0.2383, 0.5979, 0.5759], ["O", 0.5801, 0.0279, 0.5784], ["O", 0.4676, 0.1776, 0.7012], ["O", 0.4264, 0.5265, 0.6418], ["O", 0.9566, 0.7366, 0.5543], ["O", 0.67, 0.1811, 0.9873], ["O", 0.2291, 0.9851, 0.7851], ["O", 0.0716, 0.2645, 0.7395], ["O", 0.5767, 0.2917, 0.6345], ["Ga", 0.9858, 0.1155, 0.7636], ["Sn", 0.5298, 0.6086, 0.5862], ["Ga", 0.8787, 0.3887, 0.7685], ["Sn", 0.2229, 0.6501, 0.74], ["O", 0.3711, 0.8743, 0.4544], ["O", 0.2888, 0.3803, 0.8429], ["O", 0.0203, 0.0143, 0.8868], ["Sn", 0.1875, 0.0538, 0.8522], ["O", 0.9316, 0.7711, 0.8487], ["Sn", 0.2823, 0.6671, 0.6357], ["O", 0.3264, 0.231, 0.7757], ["Sn", 0.17, 0.4008, 0.9012], ["O", 0.7245, 0.7621, 0.9009], ["O", 0.4808, 0.9249, 0.882], ["O", 0.164, 0.8086, 0.6298], ["Sn", 0.1095, 0.4063, 0.6976], ["O", 0.6471, 0.6986, 0.8086], ["O", 0.773, 0.9673, 0.8535], ["O", 0.4572, 0.7626, 0.6266], ["O", 0.6105, 0.0081, 0.9453], ["O", 0.0099, 0.4362, 0.8061], ["Sn", 0.9024, 0.1325, 0.6554], ["Sn", 0.807, 0.8504, 0.8004], ["Sn", 0.8503, 0.6318, 0.5976], ["O", 0.5396, 0.0371, 0.4833], ["O", 0.8758, 0.3766, 0.4533], ["O", 0.9768, 0.5075, 0.5766], ["O", 0.8779, 0.7402, 0.7563], ["Sn", 0.8168, 0.6183, 0.7156], ["O", 0.1847, 0.5741, 0.8676], ["O", 0.3381, 0.095, 0.6021], ["O", 0.4522, 0.6698, 0.8771], ["O", 0.0859, 0.1666, 0.8136], ["Sn", 0.1046, 0.9278, 0.6722], ["O", 0.4079, 0.3474, 0.5747], ["O", 0.7671, 0.1717, 0.4781], ["O", 0.9994, 0.4648, 0.8959], ["O", 0.3541, 0.1397, 0.8592], ["Ga", 0.8837, 0.8502, 0.5173], ["Sn", 0.5053, 0.8092, 0.6889], ["O", 0.7673, 0.7832, 0.4826], ["O", 0.74, 0.4916, 0.7576], ["O", 0.7534, 0.1803, 0.689], ["O", 0.8501, 0.2211, 0.7803], ["O", 0.9557, 0.2645, 0.953], ["O", 0.3004, 0.2476, 0.4863], ["O", 0.7883, 0.963, 0.5472], ["O", 0.508, 0.4613, 0.8206], ["O", 0.3159, 0.9931, 0.9455], ["Sn", 0.4492, 0.3679, 0.6767], ["O", 0.9846, 0.0436, 0.7073], ["O", 0.0651, 0.0664, 0.6259], ["O", 0.6323, 0.6261, 0.9847], ["O", 0.2216, 0.876, 0.8645], ["O", 0.1642, 0.5765, 0.6794], ["O", 0.096, 0.5988, 0.9897], ["Sn", 0.6485, 0.6143, 0.8674], ["Sn", 0.8937, 0.8796, 0.9024], ["O", 0.4594, 0.2423, 0.9494], ["O", 0.1534, 0.29, 0.5754], ["O", 0.7153, 0.5011, 0.5965], ["Sn", 0.3411, 0.82, 0.9088], ["O", 0.8391, 0.0057, 0.948], ["O", 0.1575, 0.4648, 0.5023], ["O", 0.7017, 0.7442, 0.5908], ["O", 0.3814, 0.6426, 0.7802], ["O", 0.1201, 0.1198, 0.4498], ["O", 0.2375, 0.0562, 0.6856], ["O", 0.268, 0.3213, 0.6696], ["O", 0.7239, 0.9982, 0.7708], ["O", 0.1355, 0.224, 0.8921], ["O", 0.8393, 0.238, 0.8745], ["O", 0.9751, 0.594, 0.481], ["O", 0.1228, 0.6922, 0.7953], ["Sn", 0.2039, 0.1857, 0.6296], ["O", 0.8733, 0.6718, 0.6588], ["Sn", 0.6739, 0.0861, 0.5228], ["O", 0.2521, 0.7068, 0.9453], ["O", 0.1268, 0.8143, 0.724], ["Sn", 0.7038, 0.9185, 0.6096], ["Ga", 0.0037, 0.3484, 0.5929], ["O", 0.8197, 0.4724, 0.9632], ["Sn", 0.4842, 0.1879, 0.59], ["O", 0.9687, 0.9574, 0.7913], ["Ga", 0.6025, 0.8603, 0.9179], ["Sn", 0.6257, 0.0849, 0.7215], ["Sn", 0.4686, 0.099, 0.9101], ["Sn", 0.564, 0.569, 0.7658], ["O", 0.8213, 0.5403, 0.8521], ["O", 0.4772, 0.9522, 0.7344], ["O", 0.487, 0.7869, 0.9543], ["O", 0.2649, 0.458, 0.9511], ["Sn", 0.7303, 0.1362, 0.8249], ["O", 0.6244, 0.6791, 0.7144], ["O", 0.6297, 0.2484, 0.5511], ["O", 0.0319, 0.298, 0.6517], ["O", 0.6136, 0.6165, 0.4536], ["O", 0.212, 0.4635, 0.7514], ["O", 0.9384, 0.4689, 0.7173], ["Sn", 0.1641, 0.3251, 0.7932], ["Ga", 0.7089, 0.3348, 0.5974], ["Sn", 0.3367, 0.0754, 0.7387], ["O", 0.1315, 0.1244, 0.9816], ["O", 0.6395, 0.4572, 0.8986], ["Sn", 0.461, 0.2701, 0.8213], ["O", 0.5838, 0.1893, 0.865], ["O", 0.1946, 0.7312, 0.4898], ["Sn", 0.8182, 0.4095, 0.9034], ["O", 0.8576, 0.2529, 0.5997], ["O", 0.6227, 0.9406, 0.6692], ["O", 0.4924, 0.4339, 0.7322], ["O", 0.4336, 0.47, 0.4892], ["O", 0.3466, 0.7233, 0.6989], ["Ga", 0.104, 0.8607, 0.7817], ["O", 0.5922, 0.1922, 0.7815], ["Sn", 0.2949, 0.3858, 0.5293], ["O", 0.9737, 0.9454, 0.4814], ["O", 0.8597, 0.9652, 0.634], ["Sn", 0.3504, 0.566, 0.8382]]}, "structure_after_r2scan": {"lattice_angstrom": [[10.88, 0.0, 0.0], [0.0, 10.88, 0.0], [0.0, 0.0, 30.794]], "sites_fractional": [["Si", 0.0216, 0.0122, 0.4418], ["Si", 0.2296, 0.2181, 0.4445], ["Si", 0.9668, 0.4928, 0.4445], ["Si", 0.2631, 0.7712, 0.4491], ["Si", 0.4767, 0.9743, 0.4443], ["Si", 0.787, 0.263, 0.4414], ["Si", 0.5043, 0.5147, 0.4482], ["Si", 0.7165, 0.7195, 0.4432], ["Si", 0.1237, 0.3782, 0.4036], ["Si", 0.3726, 0.1181, 0.3982], ["Si", 0.1273, 0.8692, 0.3978], ["Si", 0.3686, 0.6257, 0.4011], ["Si", 0.6203, 0.3688, 0.4031], ["Si", 0.8829, 0.1211, 0.3949], ["Si", 0.6192, 0.8702, 0.3985], ["Si", 0.8625, 0.623, 0.3959], ["Si", 0.0056, 0.2542, 0.3543], ["Si", 0.2485, 0.9963, 0.3536], ["Si", 0.9966, 0.7473, 0.3546], ["Si", 0.2471, 0.4988, 0.3562], ["Si", 0.4989, 0.2474, 0.3557], ["Si", 0.7477, 0.9972, 0.3546], ["Si", 0.4948, 0.7464, 0.3546], ["Si", 0.7413, 0.4928, 0.3544], ["Si", 0.125, 0.125, 0.3091], ["Si", 0.375, 0.375, 0.3091], ["Si", 0.125, 0.625, 0.3091], ["Si", 0.375, 0.875, 0.3091], ["Si", 0.625, 0.125, 0.3091], ["Si", 0.875, 0.375, 0.3091], ["Si", 0.625, 0.625, 0.3091], ["Si", 0.875, 0.875, 0.3091], ["Si", 0.0, 0.0, 0.265], ["Si", 0.25, 0.25, 0.265], ["Si", 0.0, 0.5, 0.265], ["Si", 0.25, 0.75, 0.265], ["Si", 0.5, 0.0, 0.265], ["Si", 0.75, 0.25, 0.265], ["Si", 0.5, 0.5, 0.265], ["Si", 0.75, 0.75, 0.265], ["Si", 0.125, 0.375, 0.2208], ["Si", 0.375, 0.125, 0.2208], ["Si", 0.125, 0.875, 0.2208], ["Si", 0.375, 0.625, 0.2208], ["Si", 0.625, 0.375, 0.2208], ["Si", 0.875, 0.125, 0.2208], ["Si", 0.625, 0.875, 0.2208], ["Si", 0.875, 0.625, 0.2208], ["Si", 0.0, 0.25, 0.1767], ["Si", 0.25, 0.0, 0.1767], ["Si", 0.0, 0.75, 0.1767], ["Si", 0.25, 0.5, 0.1767], ["Si", 0.5, 0.25, 0.1767], ["Si", 0.75, 0.0, 0.1767], ["Si", 0.5, 0.75, 0.1767], ["Si", 0.75, 0.5, 0.1767], ["Si", 0.125, 0.125, 0.1325], ["Si", 0.375, 0.375, 0.1325], ["Si", 0.125, 0.625, 0.1325], ["Si", 0.375, 0.875, 0.1325], ["Si", 0.625, 0.125, 0.1325], ["Si", 0.875, 0.375, 0.1325], ["Si", 0.625, 0.625, 0.1325], ["Si", 0.875, 0.875, 0.1325], ["Si", 0.006, 0.9973, 0.0869], ["Si", 0.2519, 0.2465, 0.0879], ["Si", 0.9953, 0.5015, 0.088], ["Si", 0.2491, 0.7546, 0.0863], ["Si", 0.5022, 0.9955, 0.0873], ["Si", 0.7482, 0.2556, 0.0881], ["Si", 0.4938, 0.501, 0.0882], ["Si", 0.7504, 0.755, 0.0884], ["Si", 0.0818, 0.332, 0.051], ["Si", 0.3795, 0.1213, 0.0434], ["Si", 0.1265, 0.8744, 0.0377], ["Si", 0.3755, 0.6292, 0.0423], ["Si", 0.6181, 0.3789, 0.0447], ["Si", 0.9211, 0.1708, 0.0526], ["Si", 0.6358, 0.8815, 0.041], ["Si", 0.8714, 0.6302, 0.045], ["Si", 0.0276, 0.218, 0.9894], ["Si", 0.2432, 0.0194, 0.9954], ["Si", 0.0092, 0.7276, 0.9969], ["Si", 0.2405, 0.589, 0.9844], ["Si", 0.5296, 0.2241, 0.0015], ["Si", 0.705, 0.0157, 0.983], ["Si", 0.5347, 0.7242, 0.0023], ["Si", 0.7342, 0.5142, 0.004], ["Sn", 0.0994, 0.6131, 0.5327], ["Sn", 0.9955, 0.6002, 0.8426], ["Ga", 0.99, 0.1858, 0.8851], ["O", 0.9725, 0.7705, 0.9481], ["O", 0.2379, 0.5866, 0.5765], ["O", 0.5867, 0.0247, 0.5807], ["O", 0.4552, 0.1716, 0.7034], ["O", 0.4246, 0.5197, 0.6431], ["O", 0.9567, 0.7318, 0.5565], ["O", 0.6668, 0.1534, 0.9989], ["O", 0.2003, 0.9571, 0.7792], ["O", 0.0662, 0.2592, 0.7473], ["O", 0.5721, 0.2824, 0.6359], ["Ga", 0.9744, 0.1147, 0.7647], ["Sn", 0.5286, 0.6035, 0.5871], ["Ga", 0.8704, 0.3911, 0.7718], ["Sn", 0.2167, 0.6418, 0.7403], ["O", 0.372, 0.8734, 0.4586], ["O", 0.3238, 0.3743, 0.8334], ["O", 0.0247, 0.0185, 0.8899], ["Sn", 0.1759, 0.0073, 0.843], ["O", 0.9236, 0.7746, 0.8509], ["Sn", 0.277, 0.657, 0.636], ["O", 0.3, 0.1964, 0.7782], ["Sn", 0.1296, 0.427, 0.915], ["O", 0.722, 0.758, 0.9015], ["O", 0.4688, 0.9176, 0.8827], ["O", 0.1576, 0.7956, 0.6263], ["Sn", 0.1073, 0.3931, 0.7028], ["O", 0.647, 0.7233, 0.8093], ["O", 0.7675, 0.9739, 0.8581], ["O", 0.4491, 0.7546, 0.6259], ["O", 0.6018, 0.0032, 0.9435], ["O", 0.998, 0.4291, 0.8122], ["Sn", 0.8976, 0.1308, 0.6578], ["Sn", 0.7858, 0.852, 0.8048], ["Sn", 0.8498, 0.6258, 0.5988], ["O", 0.5408, 0.0337, 0.4868], ["O", 0.8752, 0.3769, 0.4564], ["O", 0.9759, 0.5014, 0.58], ["O", 0.8737, 0.7507, 0.7581], ["Sn", 0.8215, 0.6213, 0.7166], ["O", 0.1802, 0.5533, 0.866], ["O", 0.3409, 0.0878, 0.6045], ["O", 0.4403, 0.6669, 0.8794], ["O", 0.0668, 0.1503, 0.8201], ["Sn", 0.0816, 0.9148, 0.6656], ["O", 0.4017, 0.3406, 0.5769], ["O", 0.7745, 0.1737, 0.4828], ["O", 0.9731, 0.5113, 0.9041], ["O", 0.3249, 0.1163, 0.862], ["Ga", 0.8864, 0.8458, 0.5188], ["Sn", 0.4974, 0.8056, 0.6872], ["O", 0.7626, 0.7821, 0.487], ["O", 0.736, 0.5, 0.7576], ["O", 0.7474, 0.1721, 0.6916], ["O", 0.8408, 0.2224, 0.7825], ["O", 0.9872, 0.2701, 0.9416], ["O", 0.3032, 0.2436, 0.4887], ["O", 0.7971, 0.9615, 0.5514], ["O", 0.5337, 0.5019, 0.8229], ["O", 0.3168, 0.9801, 0.9494], ["Sn", 0.4423, 0.359, 0.6775], ["O", 0.983, 0.0429, 0.7088], ["O", 0.0544, 0.0642, 0.6238], ["O", 0.6346, 0.6192, 0.9878], ["O", 0.2109, 0.845, 0.8682], ["O", 0.1685, 0.5594, 0.6809], ["O", 0.0938, 0.5992, 0.9961], ["Sn", 0.6412, 0.6147, 0.8634], ["Sn", 0.893, 0.8841, 0.9055], ["O", 0.4675, 0.229, 0.9529], ["O", 0.1485, 0.2849, 0.5792], ["O", 0.7124, 0.4968, 0.6014], ["Sn", 0.3387, 0.805, 0.9109], ["O", 0.8317, 0.987, 0.9576], ["O", 0.1545, 0.457, 0.5052], ["O", 0.7008, 0.7385, 0.5948], ["O", 0.3715, 0.6412, 0.7803], ["O", 0.1196, 0.1197, 0.4543], ["O", 0.2246, 0.0359, 0.6814], ["O", 0.2613, 0.3065, 0.6727], ["O", 0.7032, 0.9985, 0.7748], ["O", 0.1316, 0.2863, 0.8759], ["O", 0.8298, 0.2474, 0.8739], ["O", 0.9746, 0.5907, 0.4835], ["O", 0.1018, 0.6866, 0.7926], ["Sn", 0.2005, 0.1747, 0.6295], ["O", 0.8803, 0.6691, 0.6597], ["Sn", 0.6793, 0.0804, 0.5244], ["O", 0.2497, 0.7058, 0.9524], ["O", 0.1015, 0.7951, 0.7161], ["Sn", 0.7102, 0.9141, 0.6114], ["Ga", 0.9996, 0.3419, 0.5962], ["O", 0.8091, 0.4367, 0.9679], ["Sn", 0.4832, 0.1817, 0.589], ["O", 0.9492, 0.9577, 0.7927], ["Ga", 0.5982, 0.8562, 0.9147], ["Sn", 0.6132, 0.0801, 0.7219], ["Sn", 0.449, 0.0888, 0.9121], ["Sn", 0.5579, 0.5727, 0.7629], ["O", 0.8097, 0.5362, 0.8475], ["O", 0.4654, 0.9434, 0.7338], ["O", 0.4901, 0.7815, 0.9552], ["O", 0.2551, 0.4569, 0.9589], ["Sn", 0.7184, 0.1385, 0.8262], ["O", 0.622, 0.6837, 0.714], ["O", 0.6295, 0.2441, 0.5522], ["O", 0.0214, 0.2921, 0.6564], ["O", 0.6144, 0.6155, 0.457], ["O", 0.2003, 0.4563, 0.757], ["O", 0.9409, 0.471, 0.7224], ["Sn", 0.154, 0.3187, 0.8039], ["Ga", 0.7039, 0.3304, 0.5989], ["Sn", 0.3163, 0.056, 0.7355], ["O", 0.1386, 0.1195, 0.9796], ["O", 0.6351, 0.4763, 0.9047], ["Sn", 0.4377, 0.2332, 0.8201], ["O", 0.5623, 0.1751, 0.8659], ["O", 0.1986, 0.7276, 0.493], ["Sn", 0.8063, 0.4176, 0.9037], ["O", 0.8516, 0.2474, 0.6025], ["O", 0.6177, 0.937, 0.6691], ["O", 0.4824, 0.4313, 0.7332], ["O", 0.4369, 0.4705, 0.4916], ["O", 0.3367, 0.7231, 0.6989], ["Ga", 0.0443, 0.8368, 0.7693], ["O", 0.5831, 0.1977, 0.7821], ["Sn", 0.3002, 0.387, 0.5289], ["O", 0.9765, 0.9442, 0.4847], ["O", 0.8627, 0.9508, 0.6423], ["Sn", 0.3527, 0.5578, 0.838]]}, "definitions": "The barrier for holes is the channel's valence edge less the insulator's, and that for electrons is the insulator's conduction edge less the channel's. By our own rule, the glass's valence edge passes over one filled level for every 20 anions, which in oxides usually puts it 0.2 to 0.7 eV under the highest, and with nitrogen can put it further. Its conduction edge passes over up to as many empty levels that are spread over fewer than ten atoms.", "notes_on_the_results": {"why_null": "Most of this design's stacks have no gap, so charge can cross their interfaces and pin the line-up. The mean barriers are left null, as are those of each stack with no gap."}, "run_times": ["r²SCAN and HSE06 on the channel's crystal in our DFT code (8 atoms): 26 s on 16 vCPUs (Intel Xeon).", "melt, quench and vibrations of the glass with PET-MAD, 6 runs (116 atoms): 1,945 to 2,359 s each on 4 vCPUs (AMD EPYC, Intel Xeon).", "r²SCAN relaxation of the glass in our DFT code, 6 runs (116 atoms): 123 to 520 s each on 16 vCPUs (AMD EPYC, Intel Xeon).", "levels of the glass in our DFT code, once with HSE06 and twice with dielectric-dependent PBE0, 6 runs (116 atoms): 634 to 884 s each on 16 vCPUs (Intel Xeon).", "melt and quench of the insulator on the channel with PET-MAD, 10 runs (220 atoms): 538 to 1,325 s each on 16 vCPUs (AMD EPYC, Intel Xeon).", "r²SCAN relaxation of the stack in our DFT code, 10 runs (220 atoms): 168 to 355 s each on 16 vCPUs (AMD EPYC, Intel Xeon)."]}